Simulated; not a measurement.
{"formula": "YTiFe11C", "space_group": "Imm2", "property": "magnetic ground state among collinear orders", "method": {"name": "r²SCAN", "program": "dft", "known_error": "On metals of V to Ni other than oxides and halides in our tests, it told rightly whether a magnet has a net moment or is an antiferromagnet in 82 of 96, made strong magnets' net moments 14% too large on average, and gave moments to 13 of 22 that have no magnetic order. Its competing phases and elements may have used any of our builds. Put on one zero, their energies agreed within 0.13 meV per atom in nine of ten, but about one magnetic run in fifty ended in another state."}, "notes": ["The moments are spins alone, and a site's is that within a sphere whose radius is about 0.4 of its atom's shortest bond.", "A label such as Fe1 counts that element's sites, in the structure's order.", "The polarisation is averaged over about 0.1 eV.", "Moments that are too large can reverse the polarisation's sign, as they do in iron.", "r²SCAN puts the magnetic metals Cr, Fe and Co too low in energy beside many of their compounds, so one that has been made can seem unstable, most of all where that element is among its competing phases.", "In our tests r²SCAN made most magnetic metals' net moments too large, a few by over half. A weak moment can be several times too large, and even a large one may not be real."], "caution": "Some of these results are doubtful; see the notes after them.", "values": {"magnetic_order": "ferrimagnetic", "kind_of_order_is_decided_in_this_method": true, "net_moment_μB_per_formula_unit": 25.15, "magnetisation_T": 1.64, "site_moments_μB": {"Y": -0.17, "Ti": -1.04, "Fe1": 2.77, "Fe2": 2.32, "Fe3": 2.24, "Fe4": 2.3, "Fe5": 2.95, "Fe6": 2.69, "C": -0.15}, "spin_polarisation_at_fermi_level_percent": 5, "list_of_orders": [{"order": "parallel spins on Fe1, Fe2, Fe3, Fe4, Fe5 and Fe6 with Ti opposed", "energy_meV_per_magnetic_atom": 0}, {"order": "spins opposed in none of the Fe1–Ti pairs at 2.39 Å, none of the Fe4–Fe6 pairs at 2.44 Å, none of the Fe2–Fe6 pairs at 2.46 Å, none of the Fe4–Fe6 pairs at 2.49 Å, all of the Fe1–Fe6 pairs at 2.61 Å and none of the Fe5–Fe6 pairs at 2.62 Å (0.7 μB on Ti)", "energy_meV_per_magnetic_atom": 107}, {"order": "spins opposed in none of the Fe1–Ti pairs at 2.39 Å, all of the Fe4–Fe6 pairs at 2.44 Å, none of the Fe2–Fe6 pairs at 2.46 Å, none of the Fe4–Fe6 pairs at 2.49 Å, none of the Fe1–Fe6 pairs at 2.61 Å and all of the Fe5–Fe6 pairs at 2.62 Å (0.4 μB on Ti)", "energy_meV_per_magnetic_atom": 157}, {"order": "spins opposed in all of the Fe1–Ti pairs at 2.39 Å, all of the Fe4–Fe6 pairs at 2.44 Å, none of the Fe2–Fe6 pairs at 2.46 Å, none of the Fe4–Fe6 pairs at 2.49 Å, all of the Fe1–Fe6 pairs at 2.61 Å and all of the Fe5–Fe6 pairs at 2.62 Å (0.8 μB on Ti)", "energy_meV_per_magnetic_atom": 166}]}, "structure": {"cell": {"a": 4.882, "b": 8.595, "c": 8.528}, "sites": [["Y", "2a", 0, 0, 0], ["Ti", "2a", 0, 0, 0.3708], ["Fe", "2a", 0, 0, 0.6507], ["Fe", "2b", 0, 0.5, 0.2814], ["Fe", "2b", 0, 0.5, 0.7302], ["Fe", "4d", 0, 0.2789, 0.5101], ["Fe", "4d", 0, 0.3588, 0.0081], ["Fe", "8e", 0.2485, 0.2474, 0.7569], ["C", "2b", 0, 0.5, 0.5059]], "relaxed_in": "r²SCAN", "starting_structure": "a calculated one from the Materials Project"}, "ground_state": {"method": "r²SCAN", "program": "dft", "energy_above_hull_meV_per_atom": 85}, "notes_on_the_results": {"notes": ["By their coarse meshes of k-points, the list's energies can be several meV off.", "This is the lowest state found from 54 collinear starts. The list's distances and energies, per Fe, are from rougher runs with fewer k-points, on the structure relaxed from parallel spins. The order that ends lowest has all of Fe1–Ti at 2.39 Å, none of Fe4–Fe6 at 2.44 Å, none of Fe2–Fe6 at 2.46 Å, none of Fe4–Fe6 at 2.49 Å, none of Fe1–Fe6 at 2.61 Å and none of Fe5–Fe6 at 2.62 Å opposed. The list leaves out further states, from +157 up."]}}